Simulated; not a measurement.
{"formula": "InRhI6", "space_group": "C2", "property": "band gap", "method": {"name": "HSE06, without phonons or spin–orbit coupling, but for the values that name the coupling", "program": "dft", "known_error": "In our tests on 13 compounds of Ru, Rh or Os without moments, to which it gave under 2.3 eV, HSE06's gap was always wider than the measured one, by 0.35 eV on average."}, "notes": ["The change that spin–orbit coupling makes to the gap is from HSE06 made self-consistent with it.", "Coordinates of k are in the reciprocal axes of the conventional cell."], "values": {"band_gap_eV": 2.12, "gap_type": "indirect", "valence_top_at": "zone-boundary point k = (0, 1, 0)", "conduction_bottom_at": "zone-boundary point k = (0.5, 0.5, 0)", "least_direct_gap_eV": 2.34, "least_direct_gap_at": "zone-boundary point k = (0.5, 0.5, 0)", "band_gap_with_spin_orbit_eV": 1.81, "least_direct_gap_with_spin_orbit_eV": 2.01}, "structure": {"cell": {"a": 7.084, "b": 12.219, "c": 7.026, "beta": 108.83}, "sites": [["In", "2a", 0, 0, 0], ["Rh", "2a", 0, 0.6662, 0], ["I", "4c", 0.2258, 0.8206, 0.2411], ["I", "4c", 0.2311, 0.5132, 0.239], ["I", "4c", 0.2319, 0.6653, 0.7647]], "relaxed_in": "r²SCAN+rVV10", "starting_structure": "a guess, made by putting other elements into another crystal's structure, and relaxing or resizing it with learned potentials"}, "ground_state": {"method": "r²SCAN+rVV10", "program": "dft", "energy_above_hull_meV_per_atom": 3, "band_gap_eV": 1.39, "band_gap_with_spin_orbit_eV": 1.25, "magnetic_order": "none"}, "run_times": {"this_property": ["HSE06 single point with band energies, 2 runs (8 atoms, bands at 4 k-points): 12 s (18 k-points) and 21 s (4×4×4 k-mesh) on 16 vCPUs (AMD EPYC).", "HSE06+SOC single point with band energies (8 atoms, 18 k-points, bands at 4 k-points): 1.7 min on 16 vCPUs (AMD EPYC).", "Together these used 36 vCPU-minutes."]}}